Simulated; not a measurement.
{"formula": "PbCuAsS3", "space_group": "Pmn2_1", "property": "an insulator's quasiparticle gap, as photoemission measures it", "method": {"name": "G₀W₀, starting from the crystal as relaxed in r²SCAN", "program": "dft", "settings": {"start": "HSE06"}, "as_run": ["G₀W₀ from HSE06, by the DFT code, on the structure that r²SCAN relaxed in the DFT code, with the screening's full dependence on frequency and without spin–orbit coupling or phonons."], "by_quantity": ["band gap, least direct gap: G₀W₀ from HSE06"], "in_general": "One step of many-body perturbation theory corrects a starting functional's band edges for screened exchange and correlation. Excitons, phonons and spin–orbit coupling, which usually lower absorption edges, are left out. Started from r²SCAN it averaged 0.1 eV above 24 simple solids' measured gaps, and started from HSE06 0.3, scattering by 0.2. Those tests extrapolated the basis, where this calculation takes the DFT code's correction for it, and their errors needn't hold where compact d or f levels form a band edge. The DFT code calculates the quasiparticle levels. Our own scripts extrapolate them in k-points, apply the DFT code's correction for the incomplete basis, interpolate the corrections onto the crystal's denser bands, and for heavy atoms may estimate spin–orbit coupling from its effect in r²SCAN."}, "notes": ["G₀W₀ from HSE06, by the DFT code, on the structure that r²SCAN relaxed in the DFT code, with the screening's full dependence on frequency and without spin–orbit coupling or phonons."], "caution": "Some of these results are doubtful; see the notes after them.", "values": {"band_gap_by_G₀W₀_from_HSE06_in_eV": 1.98, "least_direct_gap_by_G₀W₀_from_HSE06_in_eV": 1.98, "excess_of_the_least_direct_gap_over_the_band_gap_by_G₀W₀_from_HSE06_in_eV": 0}, "structure": {"cell": {"a": 7.615, "b": 8.148, "c": 8.954}, "sites": [["Pb", "2a", 0, 0.0485, 0], ["Pb", "2a", 0, 0.419, 0.308], ["Cu", "4b", 0.239, 0.226, 0.7304], ["As", "2a", 0, -0.0002, 0.4667], ["As", "2a", 0, 0.5671, 0.8814], ["S", "2a", 0, 0.2472, 0.5828], ["S", "2a", 0, 0.7177, 0.1], ["S", "4b", 0.2249, 0.0467, 0.3039], ["S", "4b", 0.2279, 0.3953, 0.9373]], "relaxed_in": "r²SCAN", "starting_structure": "a measured one from the Crystallography Open Database"}, "notes_on_the_results": {"notes": ["Band gap by G₀W₀: 1.98 eV, direct, at Γ.", "In HSE06, G₀W₀'s two edge states lie 1.73 eV apart. With bare exact exchange in place of HSE06's exchange and correlation they would lie 8.8 eV apart, so screening takes back 6.9 eV. The quasiparticles' weights Z are 0.75 at the top and 0.81 at the bottom.", "Convergence: 8 k-points, with the screening and the empty bands cut off at 100 eV, give an unconverged 1.48 eV between the final edge states. Extrapolating the mesh, from 4 and 8 points, changes that by +0.01 eV. The DFT code's own correction for the incomplete basis, taken from two further runs on that finer mesh, one without it and one with it and with the program's own choice of bands and screening cutoff, changes those states' separation by +0.49 eV. The numerical error is about ±0.25 eV, mostly from the basis. That error's share from the basis isn't measured for this crystal, but is taken as 40% of the correction, and at least 0.25 eV.", "The compact d levels of Cu converge very slowly with the basis in GW, so where they form a band edge, the gap rests on the DFT code's correction for that basis, and may be off by a few tenths of an eV. Spin–orbit coupling narrows r²SCAN's gap by 0.42 eV."], "on_the_method": {"caveats": ["The compact d levels of Cu converge very slowly with the basis in GW, so where they form a band edge, the gap rests on the DFT code's correction for that basis, and may be off by a few tenths of an eV.", "The numerical error is about ±0.25 eV, mostly from the basis. That error's share from the basis isn't measured for this crystal, but is taken as 40% of the correction, and at least 0.25 eV."], "uncertainty_of_the_calculation": {"band gap": "0.25 eV"}}}, "run_times": {"this_calculation": ["G₀W₀@HSE06 quasiparticle energies with their ground state, 2 runs (24 atoms, 1,394 bands, 100 eV screening cutoff): 42 min (4 k-points) and 4.0 h (8 k-points) on 16 vCPUs (AMD EPYC).", "G₀W₀@HSE06 quasiparticle energies without the basis correction, with their ground state (24 atoms, 8 k-points, 1,394 bands, 100 eV screening cutoff): 5.2 min on 16 vCPUs (Intel Xeon).", "G₀W₀@HSE06 quasiparticle energies with the basis correction, with their ground state (24 atoms, 8 k-points, 824 bands, 101 eV screening cutoff): 4.1 min on 16 vCPUs (Intel Xeon).", "r²SCAN single point with band energies, 2 runs (24 atoms, 3×3×3 k-mesh): 27 s (bands at 1 k-point) and 34 s (bands at 3 k-points) on 4 vCPUs (AMD EPYC).", "r²SCAN+SOC single point with band energies (24 atoms, 3×3×3 k-mesh, with a search for the band edges over many further k-points): 18 min on 16 vCPUs (AMD EPYC).", "Together these used 82 vCPU-hours."]}}